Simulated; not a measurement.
{"formula": "LiI2Br", "space_group": "P1", "property": "band gap", "method": {"name": "HSE06, without phonons or spin–orbit coupling, but for the values that name the coupling", "program": "dft", "known_error": "In our tests on 150 semiconductors to which it gave 1 to 4 eV, HSE06 missed the measured gap by 0.3 eV on average, and was up to about 1 eV too narrow in ionic ones."}, "notes": ["The change that spin–orbit coupling makes to the gap is from HSE06 made self-consistent with it.", "In our tests on 16 gaps under 4 eV, HSE06 with the coupling was 0.2 eV narrower than measured on average, and it can be 1 eV narrower in an ionic crystal.", "Coordinates of k are in the reciprocal axes of the conventional cell."], "caution": "The crystal's structure or ground state is in some doubt; see the notes after the results.", "structure": {"cell": {"a": 4.231, "b": 4.212, "c": 16.436, "alpha": 88.35, "beta": 88.61, "gamma": 62.57}, "sites": [["Li", "1a", 0, 0, 0], ["Li", "1a", 0.3475, 0.3721, 0.7938], ["I", "1a", 0.3043, 0.1486, 0.4402], ["I", "1a", 0.6039, -0.0923, 0.1383], ["I", "1a", 0.8959, 0.5827, 0.2886], ["I", "1a", 0.983, 0.4467, 0.5858], ["Br", "1a", 0.3372, 0.35, 0.9501], ["Br", "1a", 0.6913, 0.7139, 0.7582]], "relaxed_in": "r²SCAN+rVV10", "starting_structure": "a calculated one from the Alexandria database"}, "values": {"band_gap_eV": 1.92, "gap_type": "direct", "valence_top_at": "Γ", "conduction_bottom_at": "Γ", "least_direct_gap_eV": 1.92, "band_gap_with_spin_orbit_eV": 1.84, "gap_type_with_spin_orbit": "indirect", "least_direct_gap_with_spin_orbit_eV": 1.87}, "ground_state": {"method": "r²SCAN+rVV10", "program": "dft", "energy_above_hull_meV_per_atom": 52, "band_gap_eV": 1.28, "band_gap_with_spin_orbit_eV": 1.21, "magnetic_order": "none"}, "notes_on_the_results": {"notes": ["The valence bands are as high at the zone-boundary point k = (0, 0, 0.5), to within 0.01 eV.", "The remaining notes are on the crystal's structure and ground state.", "The crystal's relaxation moved far from the starting structure."]}, "run_times": {"this_property": ["HSE06 single point with band energies, 2 runs (8 atoms): 15 s (16 k-points, bands at 2 k-points) and 46 s (60 k-points, bands at 6 k-points) on 16 vCPUs (Intel Xeon).", "HSE06+SOC single point with band energies (8 atoms, 16 k-points, bands at 2 k-points): 2.5 min on 16 vCPUs (Intel Xeon).", "Together these used 57 vCPU-minutes."]}}